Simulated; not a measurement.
{"formula": "CuInTe2", "space_group": "I-42d", "property": "point defect", "of": {"defect": "Mg on Cu's site"}, "method": {"name": "r²SCAN+rVV10 supercell at one k-point, searched from several starting structures in PBEsol, corrected for its size, and set against HSE06's band edges", "program": "VASP 6.6.1, with our DFT code for the band edges and the permittivity, and pydefect 0.10.1 for the correction", "known_error": "Twenty donors' levels were 0.15 eV from measured ones on average, but the seven deeper than 0.1 eV were 0.4 off and the worst 1.4; formation energies were 0.5 eV off for Schottky and Frenkel pairs, nearly all in halides, and a like calculation of neutral oxygen vacancies was 0.8 eV off."}, "notes": ["Charges from +1 to −1 were calculated, in a supercell of 48 atoms whose images lie 11.6 Å apart. There, at one mean-value k-point, away from Γ, VASP relaxed eight defect structures with PBEsol, and then, with r²SCAN+rVV10, the best at each charge that the defect held. A relaxation stops, often at its first step in the second functional, once it is predicted to gain under 4 meV more in the first or 8 meV in the second, and that gain is counted. One that runs out of steps may have up to 50 meV left. The size correction (after Kumagai and Oba) uses a static permittivity of 12.0 to 12.4 by axis, from our DFT code's perturbation theory with r²SCAN. That functional gives this crystal a direct gap of only 0.48 eV, so the permittivity is a rough one, from a coarse k-mesh that avoids the points of high symmetry.", "The remaining notes are on the crystal's structure and ground state.", "The ground state's two gaps alone don't show whether spin–orbit coupling has inverted the bands.", "r²SCAN+rVV10 puts Cu's and Ag's filled d levels too high, so such a compound's gap is typically 0.6 to 1.1 eV too narrow, and can close.", "With spin–orbit coupling a gap in r²SCAN+rVV10 is usually too narrow, unless the bands are inverted, so it needn't be nearer the real one than the gap without."], "values": {"host_band_gap_eV": 1.02, "stable_charges": [1, 0], "further_charges_may_be_stable": true, "transition_levels": [{"charges": "+1/0", "above_valence_band_eV": 1.01, "below_conduction_band_eV": 0.01, "kind": "shallow donor"}], "formation_energy_with_fermi_level_at_valence_band_top_eV": {"+1": -0.05, "0": 0.96, "-1": 2.76}, "formation_energy_with_fermi_level_in_mid_gap_eV": 0.46, "growth_for_these_energies": {"favours_the_defect": "most", "chemical_potentials_from_elements_at_0_K_eV": {"Mg": -1.6, "Cu": 0.0}, "in_equilibrium_with": ["solid InTe (structure by analogy)", "solid MgTe from the Materials Project"]}}, "structure": {"cell": {"a": 6.197, "c": 12.416}, "sites": [["Cu", "4a", 0, 0, 0], ["In", "4b", 0, 0, 0.5], ["Te", "8d", 0.2157, 0.25, 0.125]], "relaxed_in": "r²SCAN+rVV10", "starting_structure": "a measured one from the Crystallography Open Database"}, "ground_state": {"method": "r²SCAN+rVV10", "program": "our DFT code", "energy_above_hull_meV_per_atom": 0, "magnetic_order": "none"}, "notes_on_the_results": {"notes": ["Aligned by the mean electrostatic potential, HSE06's valence-band top lies 0.39 eV below r²SCAN+rVV10's, and its conduction-band bottom 0.16 eV above r²SCAN+rVV10's, whose gap is 0.47 eV with the supercell's settings. These values leave out spin–orbit coupling, which narrows the ground state's gap by 0.18 eV. Unless it is said below, a deep level stays put while those edges move, so its depth changes by that edge's shift.", "The level (+1/0) is shallow: no deeper state of its electron was found by a search that began in PBEsol, and a hydrogen-like model with a calculated band mass of 0.085 free-electron masses binds it by under 0.01 eV. No negative state was found to be stable in the gap (though the crossing (+1/−1) lies only 0.38 eV inside the conduction band).", "At a charge of +1, it has 4 Te at 2.75 Å, where Cu had 4 Te at 2.57 Å.", "At a charge of −1 it or the atoms near it can rearrange, but the best such structure that was found misses being stable by 0.78 eV where it comes nearest: it has 4 Te at 2.69 to 2.76 Å, where Cu had 4 Te at 2.57 Å, and one In atom has moved 1.8 Å off its site.", "At a charge of −1 each of the search's usual starting structures that settled in PBEsol left the extra electrons in its conduction band, which lies too low, or just below it, in an orbital that reaches far from the defect. In the perfect supercell, the best of nine other k-points puts the lowest empty level 0.32 eV higher than the usual one does. So three distorted starting structures were relaxed again at that k-point, whose total energies can't be set against the usual one's. The lowest structure that kept those electrons localised was relaxed in r²SCAN+rVV10 at the usual k-point, and kept them there too. Their orbital's largest share, 27%, is on one In. In that structure one Cu and one In have closed up from 4.38 to 2.86 Å apart, and have 8% and 27% of the orbital.", "With the Fermi level less than 0.05 eV above the valence-band top its energy is below zero, so it would form until it had pushed the Fermi level back.", "A DX centre isn't ruled out, since the search tried only a few distorted starting structures at a charge of −1. Only the nearest neighbours are listed, so longer bonds may be left out."]}, "run_times": {"this_property": ["Our DFT code, r²SCAN single point, 2 runs (8 atoms): 7 s (36 k-points) and 10 s (144 k-points) on 4 vCPUs (AMD EPYC).", "Our DFT code, r²SCAN single point with band energies, 3 runs (8 atoms): from 9 s (75 k-points, bands at 4 k-points) to 18 s (5×5×5 k-mesh, bands at 61 k-points) on 4 vCPUs (AMD EPYC), summing to 38 s.", "Our DFT code, HSE06 single point with band energies (8 atoms, 75 k-points, bands at 1 k-point): 62 s on 16 vCPUs (AMD EPYC).", "Our DFT code, r²SCAN DFPT permittivity and Born charges with their ground state (8 atoms, 32 k-points): 6.4 min on 4 vCPUs (AMD EPYC).", "Our DFT code, r²SCAN DFPT Γ-point phonons with their ground state (8 atoms, 32 k-points): 18 min on 4 vCPUs (AMD EPYC).", "pydefect, finite-size charge corrections, 8 runs: 2 to 4 s each on 4 vCPUs (AMD EPYC), summing to 20 s.", "Its runs, timed or not, include those on the perfect crystal, and any on an element, but not those behind its hull of competing phases."]}}